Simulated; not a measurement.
{"formula": "CdZn4S5", "space_group": "P3m1", "property": "lattice thermal conductivity", "of": {"temperature_K": 300}, "method": {"name": "the phonons' Boltzmann equation with three-phonon, four-phonon and isotope scattering, and wave-like tunnelling between branches, on forces from r²SCAN", "program": "The DFT code, phono3py 4.13 and FourPhonon 1.3, with our own scripts for the force constants", "known_error": "In our test of r²SCAN near 300 K on 44 crystals that are bonded in three dimensions, it lay typically 13% above single crystals' measured values and 50% above polycrystals', and one in ten was off by a factor of 2."}, "notes": ["Cd and Zn are ordered here on sites with like surroundings, over which a real sample may mix them at random. The conductivity is the ordered model's. Scattering by disorder is left out, so the disordered alloy's may be several times lower, above all where it mixes unlike masses.", "The conductivity is a mean over directions, for the perfect lattice as it is at 0 K, whether or not that survives to this temperature.", "The force constants were fitted to the forces in 70 randomly displaced supercells, with Born charges found by perturbation theory with r²SCAN.", "The strongest bonds set the cubic forces' share, which says little of a loosely held atom.", "The carriers' medians are weighted by the heat that each mode carries, and that of the free path needn't be the product of the other two. These medians follow whichever modes still carry the heat, so more scattering can raise them.", "Branches are counted from the lowest at each wavevector.", "The phonons' mesh has 363 wavevectors, and a listed mode's share of the heat is that of all its equivalent wavevectors together. The modes nearest Γ also stand for the longer waves that the mesh misses, so their shares, and those of the lowest frequencies, depend on the mesh. The four-phonon rates are sampled at random, so the lifetime and share of a mode that is scattered mostly that way can be far off.", "Tunnelling between branches is in the conductivity, and is left out of the shares of the heat and of the medians.", "The grains' walls are taken to scatter every phonon. The values by axis within one grain have the bulk crystal's tunnelling.", "An element's sites are numbered in the order in which the structure lists them.", "Wavevectors q are in the reciprocal axes of the conventional cell.", "The remaining notes are on the crystal's structure and ground state.", "The gap in r²SCAN is typically 20 to 30% too narrow, by our tests."], "caution": "Some of these results are doubtful; see the notes after them.", "structure": {"cell": {"a": 3.864, "c": 31.972}, "sites": [["Cd", "1a", 0, 0, 0], ["Cd", "1a", 0, 0, 0.2094], ["Zn", "1a", 0, 0, 0.4092], ["Zn", "1a", 0, 0, 0.6029], ["Zn", "1a", 0, 0, 0.7966], ["Zn", "1b", "1/3", "2/3", 0.1027], ["Zn", "1b", "1/3", "2/3", 0.3123], ["Zn", "1b", "1/3", "2/3", 0.506], ["Zn", "1b", "1/3", "2/3", 0.6998], ["Zn", "1b", "1/3", "2/3", 0.8932], ["S", "1a", 0, 0, 0.0791], ["S", "1a", 0, 0, 0.2885], ["S", "1a", 0, 0, 0.4822], ["S", "1a", 0, 0, 0.676], ["S", "1a", 0, 0, 0.8697], ["S", "1b", "1/3", "2/3", 0.1754], ["S", "1b", "1/3", "2/3", 0.3854], ["S", "1b", "1/3", "2/3", 0.5791], ["S", "1b", "1/3", "2/3", 0.7728], ["S", "1b", "1/3", "2/3", 0.9659]], "relaxed_in": "r²SCAN", "starting_structure": "a calculated one from the Materials Project"}, "values": {"conductivity_W_per_m_K": 11, "conductivity_by_axis_W_per_m_K": {"a": 13, "b": 13, "c": 7.2}, "isotopically_pure_conductivity_W_per_m_K": 12, "conductivity_in_100_nm_grains_W_per_m_K": 5.0, "conductivity_by_axis_within_one_100_nm_grain_W_per_m_K": {"a": 6.5, "b": 6.5, "c": 2.1}, "frequency_below_which_heat_is_carried_in_100_nm_grains_cm-1": {"50%": 65, "90%": 133}, "percent_of_heat_by_the_lowest_three_branches_in_100_nm_grains": 17, "lattice_thermal_diffusivity_mm2_per_s": 6.1, "isochoric_heat_capacity_MJ_per_m3_K": 1.82, "heat_carriers": {"median_free_path_nm": 140, "median_speed_km_per_s": 2.3, "median_lifetime_ps": 60, "percent_of_heat_capacity_that_carries_half_the_heat": 0.9}, "frequency_below_which_heat_is_carried_cm-1": {"50%": 48, "90%": 99}, "percent_of_heat_by_frequency_cm-1": {"0 to 20": 5, "20 to 40": 30, "40 to 60": 29, "60 to 80": 18, "80 to 100": 7, "100 to 120": 3, "120 to 140": 3, "over 140": 4}, "percent_of_heat_by_branch": {"1": 8, "2": 15, "3": 5, "4": 7, "5": 8, "6": 6, "7 to 60": 51}, "modes_that_carry_the_most_heat": [{"branch": 2, "at": "q = (1/11, 0, 0)", "equivalent_wavevectors": 6, "frequency_cm-1": 22, "speed_km_per_s": 2.4, "lifetime_ps": 210, "percent_of_heat": 4.2}, {"branch": 8, "at": "q = (1/11, 0, 0)", "equivalent_wavevectors": 6, "frequency_cm-1": 47, "speed_km_per_s": 4.2, "lifetime_ps": 65, "percent_of_heat": 4.2}, {"branch": 2, "at": "q = (1/11, 0, 1/3)", "equivalent_wavevectors": 6, "frequency_cm-1": 24, "speed_km_per_s": 2.4, "lifetime_ps": 210, "percent_of_heat": 3.8}, {"branch": 5, "at": "q = (0, 0, 1/3)", "equivalent_wavevectors": 2, "frequency_cm-1": 20, "speed_km_per_s": 5.7, "lifetime_ps": 320, "percent_of_heat": 3.5}, {"branch": 9, "at": "q = (1/11, 0, 1/3)", "equivalent_wavevectors": 6, "frequency_cm-1": 51, "speed_km_per_s": 3.4, "lifetime_ps": 89, "percent_of_heat": 3.2}, {"branch": 2, "at": "q = (0, 1/11, 1/3)", "equivalent_wavevectors": 6, "frequency_cm-1": 24, "speed_km_per_s": 2.4, "lifetime_ps": 170, "percent_of_heat": 3.0}, {"branch": 10, "at": "q = (0, 0, 1/3)", "equivalent_wavevectors": 2, "frequency_cm-1": 40, "speed_km_per_s": 5.6, "lifetime_ps": 110, "percent_of_heat": 1.9}, {"branch": 2, "at": "q = (0, 0, 1/3)", "equivalent_wavevectors": 2, "frequency_cm-1": 8, "speed_km_per_s": 2.3, "lifetime_ps": 1000, "percent_of_heat": 1.8}], "heat_capacity_weighted_anharmonic_linewidth_percent_of_frequency": 1.8, "cubic_forces_at_classical_thermal_displacements_percent_of_harmonic": 21, "four_phonon_percent_of_heat_carrying_phonons_scattering": 20, "tunnelling_percent_of_conductivity": 2}, "ground_state": {"method": "r²SCAN", "program": "dft", "energy_above_hull_meV_per_atom": 23, "magnetic_order": "none"}, "notes_on_the_results": {"notes": ["The conductivity would be 31% higher without four-phonon scattering, and 1% lower in the relaxation-time approximation.", "Our own correction for the longest sound waves, which phono3py's mesh samples poorly, gives 7% of the conductivity.", "Tunnelling isn't calculated again for the mean values without four-phonon scattering, with one isotope of each element and in grains, but is held at 0.18 W/(m K).", "By the fitted force constants, the lowest optical mode at Γ is 23 cm⁻¹, moving the atoms mostly perpendicular to c, with 46% of its kinetic energy on Zn (11% on Zn6), 28% on S and 26% on Cd (22% on Cd1); and the lowest mode of the waves that double the cell, at A, is 12 cm⁻¹, moving the atoms mostly perpendicular to c, with 60% of its kinetic energy on Zn (11% on Zn7 and 11% on Zn2) and 31% on S. Under 40 cm⁻¹ the fit can be off by tens of cm⁻¹, and can hide a weak instability.", "In its harmonic spectrum, by frozen waves, a mode at Γ or on the zone's boundary is too soft, beside the calculation's noise, to be sure of its frequency or that it's real."]}, "run_times": {"this_property": ["Drawing of randomly displaced supercells: 2 s on 4 vCPUs (AMD EPYC).", "r²SCAN single point, 74 runs: from 14 s (60 atoms, 9 k-points) to 56 s (100 atoms, 12 k-points) on 16 vCPUs (AMD EPYC), summing to 35 min.", "r²SCAN DFPT permittivity and Born charges with their ground state (20 atoms, 49 k-points, further k-points of its own for the field's response): 84 s on 16 vCPUs (AMD EPYC).", "phono3py and FourPhonon, phonon Boltzmann transport with three-phonon scattering and randomly sampled four-phonon processes, after a fit of force constants to given forces (20 atoms, 363 three-phonon q-points): 7.3 min on 16 vCPUs (AMD EPYC).", "Together these used 12 vCPU-hours."]}}